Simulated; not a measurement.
{"formula": "CsBiSiS4", "space_group": "P2_1/c", "property": "band gap under pressure", "method": {"name": "r²SCAN+rVV10, from cells of slightly less and more volume with the shape and atoms relaxed, at 0 K", "program": "dft", "known_error": "In our tests of r²SCAN on nine mostly stiff crystals without moments, the gap's dE/d ln V was on average 1.0 eV from the measured one and its dE/dP 7 meV per GPa, though a soft crystal's error per GPa can be many times that."}, "notes": ["The slopes leave out spin–orbit coupling, which can change them.", "The remaining notes are on the crystal's structure and ground state.", "Without spin–orbit coupling, the gap in r²SCAN+rVV10 of a compound of Pb, Bi or Po can be far wider than the real one, as it is in PbTe and Bi₂Te₃.", "With spin–orbit coupling a gap in r²SCAN+rVV10 is usually too narrow, so it needn't be nearer the real one than the gap without."], "values": {"gap_slope_with_pressure_meV_per_GPa": -107, "gap_slope_with_log_volume_eV": 2.17, "least_direct_gap_slope_with_log_volume_eV": 2.45, "hydrostatic_bulk_modulus_GPa": 20.3}, "structure": {"cell": {"a": 9.348, "b": 6.856, "c": 12.892, "beta": 109.01}, "sites": [["Cs", "4e", 0.0676, 0.2492, 0.3917], ["Bi", "4e", 0.448, 0.6606, 0.6307], ["Si", "4e", 0.3244, 0.7492, 0.3482], ["S", "4e", 0.1888, 0.7436, 0.4506], ["S", "4e", 0.2844, 0.5172, 0.2341], ["S", "4e", 0.2929, 0.4887, 0.756], ["S", "4e", 0.4406, 0.2169, 0.0533]], "relaxed_in": "r²SCAN+rVV10", "starting_structure": "a measured one from the Crystallography Open Database"}, "ground_state": {"method": "r²SCAN+rVV10", "program": "dft", "energy_above_hull_meV_per_atom": 0, "band_gap_eV": 2.69, "band_gap_with_spin_orbit_eV": 2.2, "magnetic_order": "none"}, "notes_on_the_results": {"notes": ["With 2% less and more volume (steps of 0.02 in ln V), and the shape and atoms relaxed, the pressure changes by +0.43 and −0.38 GPa, which is a bulk modulus of 20.3 GPa. Each 1% of volume changes a by 0.20%, b by 0.43% and c by 0.27%, and the angles too.", "The r²SCAN+rVV10 gap changes by −47 meV when squeezed and by +40 meV when stretched, so dE/d ln V is 2.17 eV and dE/dP is −107.2 meV per GPa.", "The least direct gap changes by −52 meV when squeezed and by +46 meV when stretched, so its dE/d ln V is 2.45 eV and its dE/dP is −120.8 meV per GPa."]}, "run_times": {"this_property": ["r²SCAN+rVV10 relaxation in a fixed cell, 9 runs (28 atoms, 48 k-points): from 26 s (3 steps) to 75 s (7 steps) on 16 vCPUs, summing to 6.8 min.", "r²SCAN+rVV10 single point with band energies, 3 runs (28 atoms, 12 k-points): from 15 s (bands at 36 k-points) to 19 s (bands at 33 k-points) on 16 vCPUs (AMD EPYC), summing to 52 s.", "Together these used 2.1 vCPU-hours."]}}